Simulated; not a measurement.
{"formula": "FePd4Au3", "space_group": "P4/mmm", "property": "plasma frequency and Fermi velocity", "method": {"name": "r²SCAN", "program": "The DFT code and BoltzTraP2 26.3.1", "known_error": "In our tests on 28 metals, its plasma frequencies missed the measured ones by 13% in the median and were mostly too high, most of all in the magnets Fe and FeSn, at 1.7 and 2.6 times the measured."}, "notes": ["BoltzTraP2 interpolated the bands from 162 irreducible k-points. The sums over the Fermi surface are at 300 K, without spin–orbit coupling. The plasma frequency is Drude's, unscreened. All electrons are taken to have one mean free path λ, which isn't calculated. Correlations that make electrons heavier are left out.", "These are the figures of the magnetic order that is given, and can change much with that order.", "The remaining notes are on the crystal's structure and ground state.", "r²SCAN puts the magnetic metals Cr, Fe and Co too low in energy beside many of their compounds, so one that has been made can seem unstable, most of all where that element is among its competing phases.", "r²SCAN can give a metal moments that are too large, or that the real one lacks, and can choose the wrong order."], "caution": "The crystal's structure or ground state is in some doubt; see the notes after the results.", "structure": {"cell": {"a": 2.888, "c": 14.994}, "sites": [["Fe", "1a", 0, 0, 0], ["Pd", "2h", 0.5, 0.5, 0.1066], ["Pd", "2h", 0.5, 0.5, 0.3701], ["Au", "1b", 0, 0, 0.5], ["Au", "2g", 0, 0, 0.2409]], "relaxed_in": "r²SCAN", "starting_structure": "a calculated one from the Alexandria database"}, "values": {"plasma_frequency_eV": 5.68, "rms_fermi_velocity_1e5_m_per_s": 6.46, "resistivity_times_mean_free_path_1e-16_ohm_m2": 11.3, "lowest_plasma_frequency_eV": 5.01, "highest_plasma_frequency_eV": 5.98, "resistivity_times_mean_free_path_along_best_axis_1e-16_ohm_m2": 9.64, "resistivity_times_mean_free_path_along_worst_axis_1e-16_ohm_m2": 17.0, "spin_polarisation_of_current_percent": 31}, "ground_state": {"method": "r²SCAN", "program": "dft", "energy_above_hull_meV_per_atom": 10, "magnetic_order": "ferromagnetic", "kind_of_order_is_decided_in_this_method": false}, "notes_on_the_results": {"notes": ["The plasma frequency is 5.98 eV in the ab plane and 5.01 along c, with a root mean square of 5.68.", "The resistivity times λ is 9.64 × 10⁻¹⁶ Ω m² in the ab plane and 17.0 along c, with a harmonic mean of 11.3.", "The mean plasma frequency is 4.59 eV for the majority spin and 3.34 eV for the minority spin, which add in squares. In these sums the two spins have 0.17 and 0.29 states per eV and atom, with root-mean-square velocities of 8.63 and 4.78 × 10⁵ m/s. With one relaxation time, the current's spin polarisation is 31%, in favour of the majority spin.", "The remaining notes are on the crystal's structure and ground state.", "The crystal lies 10 meV per atom above another structure of this formula, one built by analogy with a form of FePd₄Cu₃, in space group P4/mmm too but with its atoms arranged differently.", "The magnetic order is undecided, since the lowest states are too close to rank with confidence."]}, "run_times": {"this_property": ["r²SCAN single point with band energies, 3 runs (8 atoms, 676 k-points, spin-polarised): from 12 s (bands at 162 k-points) to 28 s (bands at 320 k-points) on 16 vCPUs (AMD EPYC), summing to 54 s.", "BoltzTraP2, band interpolation and Boltzmann transport, 2 runs (8 atoms, 22 bands): 31 s (162 irreducible k-points) and 34 s (77 irreducible k-points) on 4 vCPUs (Intel Xeon).", "Together these used 19 vCPU-minutes."]}}